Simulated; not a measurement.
{"formula": "Ba2CeSbO6", "space_group": "C2/m", "property": "Bader charges", "method": {"name": "r²SCAN+U (U = 1 eV on Ce), with Bader's analysis of the density", "program": "our DFT code", "known_error": "In our tests on over 100 crystals, our DFT code's and VASP's mean charges of an element differed by 0.01 e in the median, and by about 0.3 e at most, in perchlorates, where our DFT code's match a calculation with all the electrons."}, "notes": ["A Bader charge is not an oxidation state: in a salt it's usually smaller, and in an alloy it also counts how the atoms share the space.", "Our own script averages the atoms' charges, and gives any maximum of the density on a bond between two like atoms of a non-metal or metalloid to those atoms.", "The values leave out spin–orbit coupling.", "The remaining notes are on the crystal's structure and ground state.", "In our tests on UO₂, CeO₂ and CeF₃, the gap in r²SCAN+U was about 1 to 3 eV too narrow (against the measured gaps in Chen and Kaltsoyannis, J. Phys. Chem. C 126, 11426, 2022; Lukens et al., Chemical Science, 2023; and Itoh et al., Journal of Luminescence, 2009).", "r²SCAN+U can choose the wrong magnetic order, or give one to a crystal that really has none."], "caution": "The crystal's structure or ground state is in some doubt; see the notes after the results.", "structure": {"cell": {"a": 10.518, "b": 6.073, "c": 6.116, "beta": 125.3}, "sites": [["Ba", "4i", 0.2487, 0, 0.746], ["Ce", "2a", 0, 0, 0], ["Sb", "2d", 0, 0.5, 0.5], ["O", "4i", 0.2704, 0, 0.2189], ["O", "8j", 0.0271, 0.2681, 0.2985]], "relaxed_in": "r²SCAN+U (U = 1 eV on Ce)", "starting_structure": "a calculated one from the Open Quantum Materials Database"}, "values": {"mean_charges_e": {"Ba": 1.58, "Ce": 2.09, "Sb": 3.03, "O": -1.38}, "mean_basin_volumes_Å3": {"Ba": 23.7, "Ce": 16.8, "Sb": 8.9, "O": 14.4}}, "ground_state": {"method": "r²SCAN+U", "program": "our DFT code", "energy_above_hull_meV_per_atom": 0, "magnetic_order": "ferromagnetic", "kind_of_order_is_decided_in_this_method": false}, "notes_on_the_results": {"notes": ["The remaining notes are on the crystal's structure and ground state.", "The magnetic order is undecided, since the lowest states are too close to rank with confidence."]}, "run_times": {"this_property": ["Our DFT code, r²SCAN+U single point with Bader charges (10 atoms, 6×6×6 k-mesh, spin-polarised): 26 s on 16 vCPUs (AMD EPYC)."]}}